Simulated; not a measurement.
{"formula": "YTiSbO6", "space_group": "P312", "property": "band gap under pressure", "method": {"name": "r²SCAN, from cells of slightly less and more volume with the shape and atoms relaxed, at 0 K", "program": "dft", "known_error": "In our tests of r²SCAN on nine mostly stiff crystals without moments, the gap's dE/d ln V was on average 1.0 eV from the measured one and its dE/dP 7 meV per GPa, though a soft crystal's error per GPa can be many times that."}, "notes": ["The slopes leave out spin–orbit coupling, which can change them.", "The remaining notes are on the crystal's structure and ground state.", "In a wide-gap oxide of Ti, V, Nb, Ta, Mo or W, the gap in r²SCAN is typically 0 to 15% below the measured edge of absorption, by our tests."], "structure": {"cell": {"a": 5.17, "c": 4.86}, "sites": [["Y", "1a", 0, 0, 0], ["Ti", "1d", "1/3", "2/3", 0.5], ["Sb", "1f", "2/3", "1/3", 0.5], ["O", "6l", 0.002, 0.3625, 0.2784]], "relaxed_in": "r²SCAN", "starting_structure": "a calculated one, made by putting other elements into a structure from the Materials Project or the Crystallography Open Database and relaxing it with the learned potential PET-OMat"}, "values": {"gap_slope_with_pressure_meV_per_GPa": 15.2, "gap_slope_with_log_volume_eV": -2.36, "least_direct_gap_slope_with_log_volume_eV": -1.6, "hydrostatic_bulk_modulus_GPa": 156}, "ground_state": {"method": "r²SCAN", "program": "dft", "energy_above_hull_meV_per_atom": 20, "band_gap_eV": 3.4, "band_gap_with_spin_orbit_eV": 3.4, "magnetic_order": "none"}, "notes_on_the_results": {"notes": ["With 2% less and more volume (steps of 0.02 in ln V), and the shape and atoms relaxed, the pressure changes by +3.23 and −2.99 GPa, which is a bulk modulus of 156 GPa. Each 1% of volume changes a by 0.21% and c by 0.57%.", "The r²SCAN gap changes by +47 meV when squeezed and by −48 meV when stretched, so dE/d ln V is −2.36 eV and dE/dP is 15.2 meV per GPa.", "The least direct gap changes by +31 meV when squeezed and by −33 meV when stretched, so its dE/d ln V is −1.60 eV and its dE/dP is 10.3 meV per GPa."]}, "run_times": {"this_property": ["r²SCAN relaxation in a fixed cell, 3 runs (9 atoms, 392 k-points): from 16 s (2 steps) to 21 s (3 steps) on 4 vCPUs, summing to 53 s.", "r²SCAN relaxation in a fixed cell, 2 runs (9 atoms, 392 k-points): 7 s (1 step) and 10 s (3 steps) on 16 vCPUs (AMD EPYC).", "r²SCAN single point with band energies, 3 runs (9 atoms, 96 k-points, bands at 36 k-points): 9 to 13 s each on 4 vCPUs (AMD EPYC), summing to 34 s.", "Together these used 10 vCPU-minutes."]}}